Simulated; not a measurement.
{"formula": "RhGa3", "space_group": "Cmcm", "property": "phonon-limited electrical resistivity", "method": {"name": "Harmonic phonons and their coupling to the electrons by linear response in r²SCAN, without spin–orbit coupling, and then the Boltzmann equation, whose result our own script scales to the converged plasma energy", "program": "dft", "known_error": "In our tests it gave 0.35 to 1.6 times the measured resistivities of 37 compounds, and typically 0.85 times."}, "notes": ["The mesh of phonons stands for a supercell 12 Å wide. The electrons' smearing of 0.4 eV, with which the phonons were calculated, can hide a weak charge-density wave. For the sums over the Fermi surface, the phonons and their coupling were interpolated onto a much denser mesh.", "The resistivity that is given without an axis is the inverse of the conductivity's mean over directions, the mean free path is a mean too, and the plasma energy a root mean square.", "In our tests on 20 superconductors, λ in r²SCAN was typically 1.5 times the value inferred from experiment."], "caution": "Some of these results are doubtful; see the notes after them.", "values": {"resistivity_300K_microohm_cm": 34, "resistivity_by_axis_300K_microohm_cm": {"a": 53, "b": 29, "c": 28}, "resistivity_rise_300K_percent_per_K": 0.35, "resistivity_77K_microohm_cm": 6.4, "resistivity_of_8nm_wire_along_best_of_three_axes_300K_microohm_cm": 45, "current_weighted_mean_free_path_300K_nm": 5.1, "drude_lifetime_300K_fs": 7.3, "electronic_thermal_conductivity_by_wiedemann_franz_300K_W_per_m_K": 22, "plasma_energy_eV": 4.4, "plasma_energy_by_axis_eV": {"a": 3.8, "b": 4.7, "c": 4.8}, "root_mean_square_fermi_speed_1e6_m_per_s": 0.62, "states_of_both_spins_at_fermi_level_per_eV_per_atom": 0.31, "electron_phonon_coupling_lambda": 0.56, "transport_electron_phonon_coupling": 0.58, "phonon_energy_below_which_half_of_the_transport_coupling_lies_meV": 12, "phonon_energy_below_which_half_of_the_resistivity_at_77K_lies_meV": 9.5}, "structure": {"cell": {"a": 3.268, "b": 9.081, "c": 8.39}, "sites": [["Rh", "4c", 0, 0.2342, 0.25], ["Ga", "4c", 0, 0.9539, 0.25], ["Ga", "8f", 0, 0.3634, 0.5381]], "relaxed_in": "r²SCAN", "starting_structure": "a measured one from the Crystallography Open Database"}, "ground_state": {"method": "r²SCAN", "program": "dft", "energy_above_hull_meV_per_atom": 0, "magnetic_order": "none"}, "notes_on_the_results": {"notes": ["In μΩ cm, the resistivity is 1207 times the transport coupling, λ_tr, over the square of the plasma energy in eV, times 0.97 for how fully 300 K excites the phonons, and times 0.98 for the rest: the current favours the states that scatter least, and the bands change within kT of the Fermi level. The rise with temperature and the value at 77 K are by Ziman's formula, which at 77 K lay 10 to 80% above the full Boltzmann equation in our tests.", "The wire is a square one along c, the best of three directions at right angles, whose walls scatter every electron diffusely. Wires in other directions may differ: in our two tests on cubic metals, they gave up to 7% more in NiAl, and about twice as much in ReO₃.", "The mean free path isn't scaled to the converged plasma energy, and its convergence with the mesh for the Fermi surface wasn't checked. With an eighth of the points on the mesh for the Fermi surface, the resistivity comes out within 1%, and the wire's differs by 1%. The full mesh's density of states is within 3% of the converged one. The phonons' own mesh wasn't refined. At q = (0, 0, 0.5), q = (0, 1, 0.5) and q = (0.5, 0.5, 0) in the reciprocal axes of the cell that is given, where a distortion would double the primitive cell, the phonons are merely interpolated, so an instability there could be missed.", "The remaining notes are on the crystal's structure and ground state.", "The crystal's relaxation began in space group Cmc2_1 with 8 atoms in the primitive cell, and ended within 0.03 Å of the higher symmetry of space group Cmcm."]}, "run_times": {"this_property": ["r²SCAN single point, 2 runs (8 atoms): 9 s (80 k-points) and 25 s (800 k-points) on 4 vCPUs (Intel Xeon).", "r²SCAN relaxation (8 atoms, 288 k-points, 6 steps): 13 s on 16 vCPUs (Intel Xeon).", "r²SCAN DFPT electron–phonon coupling with its ground state, Boltzmann resistivity and Eliashberg equations (8 atoms, 324 k-points, 12-point q-mesh, 6,144-point fine k- and q-mesh): 2.0 h on 60 vCPUs (Intel Xeon).", "Together these used 119 vCPU-hours."]}}